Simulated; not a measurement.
{"material": "amorphous SiO₂/largely crystalline HfO₂ with an oxide layer of 75% In and 25% La", "family": "dipole layers between amorphous silica and largely crystalline hafnia", "design": {"dopant": "La", "codopant": "In", "share": 75}, "added_cations_1e14_per_cm2": {"In": 5.44, "La": 1.81}, "method": "Learned potentials made this structure. NEP89 quenched the two films, and PET-MAD relaxed them, and then, with every mass set to 25 u, melted the middle of the stack at 5000 K, held it at 3200 K for 4.5 ps, cooled it to 1400 K in 9 ps and then to 100 K, and relaxed it. r²SCAN at 500 eV (PAW, Γ point, dipole correction) then relaxed it for up to 12 steps, towards 0.12 eV/Å. Atoms tagged 0 stayed where the potentials put them, and those tagged 2 moved as one body. The undoped stacks' and crystalline oxides' values were calculated beforehand in the DFT code, with the same PAW files. A threshold shift is the vacuum step of a blank, which is the same stack with a layer of HfO₂, less this stack's.", "check_against_measurements": "This method missed its check: for six elements, differences between mean shifts were 0.32 V off, where 0.25 was allowed and predicting no change gives 0.44. That supports a large change's direction, and not its size. The other quantities are unchecked. No measured shift was compared for In.", "limits": "There is no silicon channel, gate metal or fixed charge, and the layer was put at the interface by hand. The potentials have no explicit long-range electrostatics. PET-MAD's energies favour large dipoles more than r²SCAN's do, so it probably exaggerates differences between layers. The slab's free faces can set its gap. The melt's height is fixed by an assumed volume for each oxide, which the added thickness mostly repeats.", "note": "This is one small glass. Its step scatters from glass to glass by 0.6 to 1.2 V, depending on the layer, so only the mean of many is a prediction. A state's shares are as the DFT code divides it among the atoms, and another division would give other shares.", "zero_of_the_shifts": "The blank only adds HfO₂ to HfO₂, which should shift nothing, yet its vacuum step lies 0.26 ± 0.05 V from that of the stack with no layer, for an unknown cause. So the zero of these shifts is unsure by about that much, and those from the blank were mostly more negative than the measured ones. This layer's mean shift is negative from the blank and positive from the stack with no layer, so the calculation doesn't show which way it moves a threshold.", "threshold_shift_of_all_cells_V": {"mean": -0.252, "standard_error": 0.069, "cells": 127, "mean_from_the_stack_with_no_layer": 0.016}, "r2SCAN": {"vacuum_step_hafnia_less_silica_eV": -1.689, "slab_gap_eV": 2.966, "highest_filled_state_shares": {"O": 0.94, "Si": 0.0, "Hf": 0.02, "La": 0.01, "In": 0.03}, "lowest_empty_state_shares": {"O": 0.57, "Si": 0.05, "Hf": 0.02, "La": 0.01, "In": 0.35}, "threshold_shift_V": -0.239, "largest_force_left_eV_per_angstrom": 0.061, "dopants": {"In": {"effective_coordination_number": 4.55, "oxygen_bond_angstrom": 2.109, "share_of_its_oxygens_on_Si": 0.64, "share_of_its_oxygens_on_Hf": 0.27}, "La": {"effective_coordination_number": 5.86, "oxygen_bond_angstrom": 2.41, "share_of_its_oxygens_on_Si": 0.38, "share_of_its_oxygens_on_Hf": 0.62}}, "Si_O_Si_bridges": 42, "oxygens_on_one_Si": 13, "O_O_bonds": 0}, "structure_from_the_learned_potentials": {"cell_angstrom": [10.5, 10.5, 29.0], "elements": "O O O O Si O O Si Si Si O O Si O O O O Si Si O O O O O Si Si O Si O O O O O Si Si Si O Si Si Si Si O O O O O O Si O O O O O O O O O O Si Si Si O O Si O O Si O O O Si O O O O O Hf O O Hf O O O O Hf O O O O O O O Hf O Hf O Hf O O Hf O O Hf Hf Hf Hf O Hf Hf O O Hf O O Hf O O O O O O Hf Hf O Hf O O O O O Hf Hf Hf O O Hf O Hf O O Hf O O O O O O La La In O In In O In In O O O In O O O O", "tags": "10110100000110001001000101100101011111111000110110010101111011101001000121111222212212211111221112221112111221121212212121112112121222221221122211111111111111111111", "positions_angstrom": [[1.74, 6.286, 10.729], [8.428, 9.501, 7.473], [1.194, 2.582, 9.727], [3.69, 5.439, 15.646], [6.46, 1.243, 5.996], [5.847, 6.469, 12.874], [7.334, 5.438, 5.713], [0.918, 10.482, 6.511], [5.293, 10.36, 8.241], [8.407, 6.592, 6.172], [3.147, 2.494, 6.08], [8.456, 6.905, 12.527], [7.767, 9.411, 10.908], [2.041, 4.934, 6.05], [6.105, 4.55, 7.963], [6.341, 0.931, 7.589], [4.87, 10.274, 9.816], [0.314, 2.493, 8.323], [7.405, 8.448, 8.168], [1.776, 6.277, 13.481], [0.814, 1.424, 7.233], [8.409, 8.034, 5.341], [5.873, 8.886, 7.78], [4.783, 5.258, 10.141], [0.693, 5.272, 6.917], [5.109, 10.231, 11.391], [5.604, 1.246, 11.836], [3.574, 0.929, 6.125], [9.287, 2.164, 8.716], [5.23, 2.724, 9.719], [3.861, 0.274, 7.6], [3.276, 2.394, 11.393], [2.281, 0.068, 5.613], [0.711, 9.422, 9.362], [0.984, 8.907, 15.935], [8.586, 5.574, 11.542], [8.852, 4.388, 12.669], [0.511, 6.483, 9.675], [8.992, 1.186, 9.99], [7.245, 7.023, 13.644], [2.127, 5.495, 12.091], [7.872, 6.982, 7.664], [10.147, 10.115, 5.562], [5.003, 0.852, 5.326], [6.344, 9.272, 11.752], [10.486, 7.996, 9.639], [0.218, 3.897, 7.582], [4.841, 2.547, 11.269], [1.962, 9.503, 10.398], [9.927, 5.966, 6.146], [1.153, 6.205, 8.145], [3.793, 5.449, 12.266], [7.592, 0.254, 5.336], [3.993, 9.884, 12.536], [3.555, 4.084, 8.09], [7.636, 0.271, 9.98], [10.014, 8.128, 16.06], [5.623, 3.686, 12.188], [1.638, 2.571, 11.307], [6.264, 4.364, 6.331], [5.512, 5.323, 11.623], [10.216, 0.121, 9.795], [9.726, 5.67, 10.374], [4.898, 4.13, 9.004], [8.882, 2.015, 11.364], [6.743, 2.852, 5.882], [3.355, 4.049, 6.464], [7.086, 5.339, 10.986], [0.94, 9.397, 7.715], [4.732, 4.597, 5.776], [8.635, 9.6, 5.864], [7.632, 8.271, 9.771], [4.664, 9.497, 21.858], [5.55, 0.468, 16.311], [7.526, 6.134, 14.933], [3.299, 4.199, 20.049], [9.878, 4.258, 18.275], [7.433, 0.75, 23.618], [2.135, 9.495, 21.652], [0.893, 2.497, 23.24], [7.433, 7.753, 23.63], [7.62, 3.209, 14.835], [7.432, 4.246, 23.624], [4.99, 4.251, 23.666], [4.521, 0.904, 18.108], [4.989, 7.745, 23.669], [4.668, 2.499, 21.853], [8.544, 7.667, 20.01], [8.599, 0.88, 19.928], [5.761, 5.727, 17.898], [0.844, 10.029, 17.139], [8.866, 0.728, 16.18], [6.138, 2.498, 23.247], [9.911, 9.496, 21.861], [4.539, 4.228, 18.407], [1.069, 9.537, 14.382], [7.204, 2.541, 19.517], [4.991, 0.75, 23.669], [7.384, 6.006, 21.669], [6.136, 9.497, 23.25], [8.714, 9.462, 18.153], [3.209, 7.72, 19.999], [9.859, 0.787, 18.067], [0.888, 5.998, 23.243], [1.875, 2.471, 19.533], [2.144, 9.521, 19.489], [8.413, 2.581, 17.838], [3.55, 7.747, 22.138], [6.132, 5.998, 23.25], [8.552, 4.183, 19.928], [10.467, 4.489, 16.042], [8.797, 7.749, 22.151], [0.458, 2.528, 17.997], [7.382, 9.499, 21.665], [7.058, 6.045, 19.447], [4.667, 5.999, 21.85], [10.245, 4.251, 23.671], [5.87, 2.65, 17.745], [2.186, 7.751, 23.616], [6.11, 0.614, 19.319], [9.913, 6.001, 21.857], [1.874, 6.098, 19.575], [7.342, 9.467, 19.605], [3.359, 0.817, 19.99], [3.553, 4.249, 22.135], [3.281, 2.526, 18.007], [0.752, 8.004, 19.353], [2.14, 2.5, 21.652], [6.153, 7.962, 19.123], [2.186, 4.244, 23.609], [7.2, 1.801, 16.16], [3.555, 0.748, 22.135], [8.801, 4.25, 22.15], [10.246, 0.749, 23.669], [9.915, 2.501, 21.857], [0.891, 9.495, 23.242], [8.491, 5.967, 18.012], [8.803, 0.749, 22.147], [2.186, 0.745, 23.606], [3.063, 5.689, 18.046], [9.675, 7.631, 18.119], [2.137, 6.004, 21.656], [10.244, 7.746, 23.674], [7.388, 2.503, 21.663], [0.508, 5.994, 17.971], [7.162, 8.538, 14.186], [8.942, 9.542, 11.969], [4.422, 7.549, 17.293], [9.084, 9.848, 14.202], [7.56, 2.556, 12.793], [3.522, 9.678, 17.99], [3.868, 6.648, 14.026], [1.702, 5.666, 16.089], [0.773, 4.27, 19.769], [5.54, 9.915, 14.393], [1.869, 10.037, 12.375], [1.069, 1.404, 12.254], [1.429, 4.034, 11.995], [5.994, 4.193, 19.859], [8.986, 4.779, 14.738], [0.832, 0.609, 19.572], [2.086, 7.77, 16.25], [7.042, 0.866, 14.125], [4.496, 8.315, 15.017]]}, "structure_after_r2SCAN": {"cell_angstrom": [10.5, 10.5, 29.0], "elements": "O O O O Si O O Si Si Si O O Si O O O O Si Si O O O O O Si Si O Si O O O O O Si Si Si O Si Si Si Si O O O O O O Si O O O O O O O O O O Si Si Si O O Si O O Si O O O Si O O O O O Hf O O Hf O O O O Hf O O O O O O O Hf O Hf O Hf O O Hf O O Hf Hf Hf Hf O Hf Hf O O Hf O O Hf O O O O O O Hf Hf O Hf O O O O O Hf Hf Hf O O Hf O Hf O O Hf O O O O O O La La In O In In O In In O O O In O O O O", "tags": "10110100000110001001000101100101011111111000110110010101111011101001000121111222212212211111221112221112111221121212212121112112121222221221122211111111111111111111", "positions_angstrom": [[1.722, 6.287, 10.749], [8.428, 9.501, 7.473], [1.226, 2.571, 9.703], [3.874, 5.119, 15.332], [6.46, 1.243, 5.996], [5.926, 6.51, 12.703], [7.334, 5.438, 5.713], [0.918, 10.482, 6.511], [5.293, 10.36, 8.241], [8.407, 6.592, 6.172], [3.147, 2.494, 6.08], [8.546, 6.824, 12.371], [7.84, 9.382, 10.863], [2.041, 4.934, 6.05], [6.105, 4.55, 7.963], [6.341, 0.931, 7.589], [4.917, 10.29, 9.813], [0.314, 2.493, 8.323], [7.405, 8.448, 8.168], [1.809, 6.175, 13.49], [0.814, 1.424, 7.233], [8.409, 8.034, 5.341], [5.873, 8.886, 7.78], [4.807, 5.302, 10.087], [0.693, 5.272, 6.917], [5.205, 10.26, 11.368], [5.679, 1.279, 11.817], [3.574, 0.929, 6.125], [9.287, 2.164, 8.716], [5.237, 2.733, 9.719], [3.861, 0.274, 7.6], [3.304, 2.339, 11.385], [2.281, 0.068, 5.613], [0.754, 9.397, 9.345], [1.276, 8.711, 15.688], [8.638, 5.487, 11.404], [8.949, 4.319, 12.52], [0.528, 6.477, 9.656], [9.056, 1.148, 9.962], [7.354, 6.961, 13.493], [2.157, 5.453, 12.065], [7.872, 6.982, 7.664], [10.147, 10.115, 5.562], [5.003, 0.852, 5.326], [6.444, 9.318, 11.762], [10.504, 7.991, 9.649], [0.218, 3.897, 7.582], [4.86, 2.559, 11.271], [2.048, 9.467, 10.315], [9.927, 5.966, 6.146], [1.153, 6.205, 8.145], [3.817, 5.459, 12.186], [7.592, 0.254, 5.336], [4.101, 9.889, 12.493], [3.555, 4.084, 8.09], [7.697, 0.243, 9.949], [10.3, 7.947, 15.739], [5.632, 3.71, 12.164], [1.664, 2.532, 11.279], [6.264, 4.364, 6.331], [5.573, 5.319, 11.54], [10.296, 0.125, 9.75], [9.751, 5.596, 10.225], [4.898, 4.13, 9.004], [9.002, 1.935, 11.35], [6.743, 2.852, 5.882], [3.355, 4.049, 6.464], [7.132, 5.239, 10.883], [0.94, 9.397, 7.715], [4.732, 4.597, 5.776], [8.635, 9.6, 5.864], [7.605, 8.236, 9.762], [4.975, 9.347, 21.485], [5.877, 0.283, 16.093], [7.544, 5.992, 14.736], [3.602, 4.018, 19.681], [10.165, 4.095, 17.926], [7.744, 0.601, 23.244], [2.446, 9.345, 21.278], [1.204, 2.347, 22.867], [7.743, 7.603, 23.256], [7.734, 3.162, 14.693], [7.743, 4.096, 23.251], [5.3, 4.101, 23.293], [4.795, 0.77, 17.807], [5.3, 7.595, 23.296], [4.979, 2.349, 21.48], [8.838, 7.525, 19.645], [8.9, 0.716, 19.578], [6.07, 5.574, 17.55], [1.126, 9.74, 16.986], [9.206, 0.653, 15.904], [6.448, 2.348, 22.873], [10.222, 9.347, 21.488], [4.813, 4.096, 18.025], [1.348, 9.462, 14.213], [7.464, 2.415, 19.196], [5.302, 0.6, 23.296], [7.695, 5.856, 21.295], [6.447, 9.347, 22.876], [8.965, 9.31, 17.784], [3.507, 7.594, 19.604], [10.134, 0.639, 17.801], [1.198, 5.848, 22.869], [2.176, 2.344, 19.172], [2.386, 9.383, 19.105], [8.692, 2.443, 17.556], [3.86, 7.597, 21.764], [6.443, 5.848, 22.876], [8.832, 4.061, 19.581], [10.627, 4.289, 15.756], [9.108, 7.599, 21.778], [0.746, 2.361, 17.659], [7.693, 9.349, 21.291], [7.362, 5.878, 19.089], [4.977, 5.85, 21.476], [10.556, 4.101, 23.298], [6.145, 2.504, 17.436], [2.497, 7.601, 23.242], [6.403, 0.479, 19.012], [10.224, 5.851, 21.483], [2.155, 5.967, 19.223], [7.617, 9.319, 19.247], [3.651, 0.673, 19.631], [3.863, 4.099, 21.761], [3.556, 2.38, 17.632], [1.025, 7.822, 19.065], [2.45, 2.35, 21.278], [6.439, 7.803, 18.815], [2.497, 4.094, 23.236], [7.476, 1.665, 15.921], [3.865, 0.598, 21.762], [9.111, 4.1, 21.776], [10.557, 0.599, 23.296], [10.226, 2.351, 21.484], [1.202, 9.345, 22.868], [8.787, 5.825, 17.647], [9.114, 0.599, 21.773], [2.497, 0.596, 23.232], [3.372, 5.566, 17.736], [9.967, 7.489, 17.795], [2.447, 5.854, 21.283], [10.554, 7.596, 23.3], [7.699, 2.353, 21.29], [0.798, 5.847, 17.61], [7.414, 8.453, 14.082], [9.082, 9.439, 11.828], [4.711, 7.432, 17.086], [9.359, 9.756, 14.02], [7.63, 2.522, 12.678], [3.782, 9.568, 17.633], [3.996, 6.59, 13.939], [1.887, 5.458, 15.719], [1.069, 4.133, 19.406], [5.794, 9.802, 14.196], [2.019, 10.029, 12.264], [1.112, 1.345, 12.209], [1.471, 3.991, 11.967], [6.272, 4.059, 19.509], [9.088, 4.738, 14.578], [1.122, 0.488, 19.279], [2.379, 7.571, 15.954], [7.3, 0.773, 13.942], [4.755, 8.209, 14.846]]}, "run_times": ["melt and quench of 2 cells with the learned potential PET-MAD, 64 runs (164 atoms): 2,007 to 5,425 s each on 4 vCPUs (AMD EPYC, Intel Xeon).", "r²SCAN relaxation, 127 runs (164 atoms): 134 to 1,088 s each on 16 vCPUs (AMD EPYC, Intel Xeon).", "HSE06 single point, 4 runs (164 atoms): 428 to 749 s each on 16 vCPUs (AMD EPYC)."]}